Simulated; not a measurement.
{"formula": "SrAgP", "space_group": "P6_3/mmc", "property": "point defect", "of": {"defect": "interstitial H"}, "method": {"name": "HSE06 supercell at one k-point, with the atoms held where r²SCAN left them after a search in PBEsol, and corrected for its size", "program": "VASP 6.6.1, with our DFT code for the band gap and the permittivities, our DFT code for the step to the valence-band top, and pydefect 0.10.1 for the correction", "known_error": "Hydrogen's levels were 0.09 eV from measured ones on average in eight semiconductors. Any check of this hybrid's levels against measurement, here or in the notes, used r²SCAN's step from the supercell's highest filled level to the valence-band top. None was repeated with the hybrid's own step, which is used here. That step is calculated in our DFT code, and is taken to be the same in VASP."}, "notes": ["Charges from +1 to −1 were calculated, in a supercell of 48 atoms whose images lie 11.3 Å apart. There, at one mean-value k-point, away from Γ, VASP relaxed eleven defect structures with PBEsol, and then, with r²SCAN, the best at each charge that the defect held. A relaxation stops, often at its first step in the second functional, once it is predicted to gain under 4 meV more in the first or 8 meV in the second, and that gain is counted. One that runs out of steps may have up to 50 meV left. The size correction (after Kumagai and Oba) uses a static permittivity of 20 to 24 by axis.", "Only its likeliest places were calculated, so a lower one may have been missed. Only the nearest neighbours are listed, so longer bonds may be left out."], "caution": "Some of these results are doubtful; see the notes after them.", "values": {"host_band_gap_eV": 0.89, "stable_charges": [1, -1], "further_charges_may_be_stable": true, "transition_levels": [{"charges": "+1/-1", "above_valence_band_eV": 0.04, "below_conduction_band_eV": 0.85}]}, "structure": {"cell": {"a": 4.407, "c": 8.321}, "sites": [["Sr", "2a", 0, 0, 0], ["Ag", "2c", "1/3", "2/3", 0.25], ["P", "2d", "1/3", "2/3", 0.75]], "relaxed_in": "r²SCAN", "starting_structure": "a measured one from the Crystallography Open Database"}, "ground_state": {"method": "r²SCAN", "program": "our DFT code", "energy_above_hull_meV_per_atom": 0, "magnetic_order": "none"}, "notes_on_the_results": {"notes": ["VASP then ran HSE06 on three of the defect's structures and on the perfect cell, with the atoms held. Those are the states that were stable in r²SCAN or might become so, and the hybrid hasn't tested any other charge. The valence-band top is the perfect cell's highest level, moved by HSE06's own step from its k-point to the true top, and the gap of 0.9 eV is HSE06's by our DFT code. The step from the perfect cell's highest filled level to the valence-band top is 0.59 eV, by two HSE06 runs in our DFT code on r²SCAN's structures: the perfect supercell at its one k-point, and the crystal's own cell on a k-mesh. Having only one k-point shifts that level, usually downwards through the exact exchange, and counting the step from it cancels that error.", "As the Fermi level rises through the gap, the defect's charge goes from +1 to −1. (+1/−1) lies 0.04 eV above the valence-band top and 0.85 eV below the conduction-band bottom. It takes more than one electron at once, but there the charge 0 lies 0.04 eV higher by a hydrogen-like estimate, so near that a negative U isn't shown.", "Counting from the valence-band top, the study from r²SCAN's energies, in the same gap, has (+1/−1) at 0.05 eV.", "At a charge of +1, it has 1 P at 1.45 Å. At a charge of −1, it has 1 Ag at 1.83 Å and 3 Sr at 2.45 Å.", "The level (+1/−1) lies so near the valence-band top that the charge +1 may not be stable.", "The remaining notes are on the crystal's structure and ground state.", "At its size, the gap in r²SCAN is typically 20 to 40% too narrow, by our tests, and can be under half the real one."]}, "run_times": {"this_property": ["Our DFT code, r²SCAN single point (6 atoms, 75 k-points): 5 s on 4 vCPUs (AMD EPYC).", "Our DFT code, HSE06 single point with band energies (6 atoms, 144 k-points, bands at 1 k-point): 20 s on 16 vCPUs (AMD EPYC).", "Our DFT code, r²SCAN single point with band energies (6 atoms, 196 k-points, bands at 4 k-points): 8 s on 4 vCPUs (AMD EPYC).", "Our DFT code, r²SCAN DFPT Γ-point phonons, permittivity and Born charges with their ground state (6 atoms, 405 k-points, further k-points of its own for the field's response): 49 s on 16 vCPUs (AMD EPYC).", "pydefect, finite-size charge corrections, 13 runs: 2 to 3 s each on 4 vCPUs, summing to 30 s.", "Our DFT code, HSE06 single point of the perfect supercell for the step to the valence-band top (48 atoms, 1 k-point): 36 s on 16 vCPUs (Intel Xeon).", "Our DFT code, HSE06 single point with band edges for the step to the valence-band top (6 atoms, 147 k-points): 19 s on 16 vCPUs (Intel Xeon).", "Its runs, timed or not, include those on the perfect crystal, and the semilocal search for the defect's structures."]}}